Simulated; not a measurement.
{"formula": "K2NaPuCl6", "space_group": "P2_1/c", "property": "refractive index and optical absorption", "method": {"name": "r²SCAN+rVV10 by independent particles, moved to HSE06's gap, without excitons, local fields, phonons or spin–orbit coupling", "program": "dft", "known_error": "We have no test on magnets, and in our tests on 54 other crystals with direct gaps over 1.2 eV, it missed the refractive index measured below the gap by 3% on average."}, "notes": ["Spin–orbit coupling, which is left out, splits a partly filled f shell, and may change the gap and this spectrum markedly.", "The onsets share the error of HSE06's gap. We have no test on such magnets, and in our tests on four magnetic dioxides of actinides HSE06 missed the measured gap by 0.3 eV on average.", "The remaining notes are on the crystal's structure and ground state.", "A partly filled 5f shell has several states in r²SCAN, and a calculation can end in one that is up to 0.1 eV per atom above the lowest, with another gap and another ranking of the magnetic orders.", "r²SCAN puts the filled 5f levels of plutonium too high and the empty ones too low, so the real gap may be much wider than r²SCAN's, as it was by 1.5 to 2 eV in our tests of three dioxides.", "With spin–orbit coupling a gap in r²SCAN+rVV10 is usually too narrow, so it needn't be nearer the real one than the gap without.", "r²SCAN+rVV10 can choose the wrong magnetic order, or give one to a crystal that really has none."], "caution": "Some of these results are doubtful; see the notes after them.", "values": {"refractive_index_at_long_wavelengths": 1.61, "electronic_permittivity": 2.58, "refractive_index_at_589_nm": 1.62, "birefringence_at_long_wavelengths": 0.003, "birefringence_at_589_nm": 0.004, "abbe_number": 56, "onset_of_direct_absorption_at_1_per_μm_eV": 6.09, "onset_above_band_gap_eV": 2.34, "onset_of_direct_absorption_at_10_per_μm_eV": 6.34, "direct_absorption_at_589_nm_per_μm": 0, "efficiency_of_an_ideal_solar_cell_0.5_μm_thick_by_direct_absorption_percent": 0.0}, "structure": {"cell": {"a": 7.123, "b": 7.672, "c": 12.432, "beta": 123.73}, "sites": [["K", "4e", 0.2183, 0.0812, 0.748], ["Na", "2a", 0, 0, 0], ["Pu", "2d", 0.5, 0, 0.5], ["Cl", "4e", 0.1362, 0.1902, 0.4457], ["Cl", "4e", 0.2588, 0.6979, 0.4436], ["Cl", "4e", 0.3633, 0.0342, 0.2503]], "relaxed_in": "r²SCAN+rVV10", "starting_structure": "a calculated one from the Alexandria database"}, "ground_state": {"method": "r²SCAN+rVV10", "program": "dft", "energy_above_hull_meV_per_atom": 35, "magnetic_order": "antiferromagnetic"}, "notes_on_the_results": {"notes": ["Every transition is moved up by 2.59 eV, which makes the least direct gap 3.76 eV, as in HSE06. That is also its band gap.", "The transition across r²SCAN+rVV10's least direct gap is forbidden or nearly so: its Kane energy 2|p|²/m is under 0.01 eV. No transition at that point up to 3.0 eV higher has a mean Kane energy of 1 eV.", "Direct absorption that is under 1 per μm, but can still matter in a thick piece, begins at the least direct gap of 3.76 eV.", "The polarisations' onsets lie close together: their spread, from where one reaches 1 per μm to where all do, is 0.02 eV.", "Up to 11 eV, the mean ε₂, smoothed by 0.1 eV, has peaks of 1.4 at 6.5 eV, 0.74 at 8.3 eV, 2.7 at 9.2 eV and 3.3 at 10.1 eV.", "The shift exceeds the gap that it corrects, so the strength of the absorption near the edge is uncertain. Where that absorption is strong, the index is uncertain too, even at long wavelengths. In a magnet one shift for all transitions is crude, and those within an ion's own shell, which colour many such crystals, are missing. With Pu, spin–orbit coupling could lower the edge by anything from almost nothing to about 1.2 eV, and no value from this spectrum is corrected for that. If p, d or f levels of Pu form a band edge, spin–orbit coupling mixes them, which can brighten a weak or forbidden transition, though not one that parity forbids. r²SCAN+rVV10 misplaces the f levels of Pu, so the transitions from or to them are unreliable.", "The remaining notes are on the crystal's structure and ground state.", "The ground state's moments on plutonium are the spins alone, without the orbital moments that spin–orbit coupling brings. The real moments on plutonium, and their order, may be quite different, or they may vanish.", "The ground state's band edges weren't searched for again with spin–orbit coupling, so its gap with that may be too wide."]}, "run_times": {"this_property": ["HSE06 single point with band energies, 2 runs (40 atoms, 4 k-points, bands at 4 k-points, spin-polarised): 26 to 27 min each on 32 vCPUs (Intel Xeon).", "PBEsol+U single point, 2 runs (40 atoms, 2 k-points, spin-polarised): 46 s to 7.4 min each on 4 vCPUs (Intel Xeon).", "PBEsol+U search for the lowest filling of the orbitals (40 atoms, 2 k-points, spin-polarised, light settings): 12 min on 4 vCPUs (Intel Xeon).", "r²SCAN+rVV10 single point with independent-particle optics, 2 runs (40 atoms, 48 k-points, spin-polarised): 8.2 min (1 k-point for the optics, 109 empty bands) and 1.7 h (247 empty bands, k·p interpolation between the k-points) on 32 vCPUs (Intel Xeon).", "r²SCAN+rVV10 single point with independent-particle optics, with its SCF unconverged (40 atoms, 48 k-points, 1 k-point for the optics, 109 empty bands, spin-polarised): 14 min on 16 vCPUs (Intel Xeon).", "Together these used 92 vCPU-hours."]}}